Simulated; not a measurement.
{"title": "Diffusion of Zn through ε-TaN, by Ta vacancies", "series": ["Guests in ε-TaN, on the Ta site", "Zn in conducting nitrides, on a metal's site"], "method": "Plane-wave PAW DFT in our DFT code, in a neutral periodic cell of the ideal crystal, of fixed size, at 0 K, with no zero-point energy or spin–orbit coupling. The learned potential PET-OMat-S 1.0 proposed starting structures, and gives none of the values. r²SCAN relaxed them with quicker settings: a 2×2×2 k-mesh, a smearing of 0.2 eV, coarser grids, larger cores for a host's late metals, and plane waves that fade out around 390 eV. r²SCAN's energies are single points at those structures, on a 5×4×4 mesh (interpolated from a coarser one) with that cutoff at 510 eV and a search for lower electronic and magnetic states, and are extrapolated from a smearing of 0.1 eV to none. PBEsol, RPBE and optB86b-vdW gave single points on the coarse mesh, with spin only where r²SCAN has moments and with those structures stretched to each one's own lattice, and take r²SCAN's correction for the mesh. Tantalum has 13 valence electrons.", "search": "The potential found 26 forms and tried 109 paths between them. r²SCAN then made 19 relaxations, screened the saddles that could matter by single points, and made 12 climbing-image elastic bands, from bent starts. No saddle's vibrations were calculated. The search allows one vacancy, within 6.1 Å of the guest, and at most one host atom on a wrong site, so it leaves out clusters of vacancies. This is diffusion through the perfect lattice, while in a real film grain boundaries are often much faster.", "definitions": "The migration barrier is the highest saddle of the lowest path found on which the guest can travel without end, over the defect's lowest form. The pair has to travel as a whole, so the vacancy must also get round the guest, or leave it and come back. A binding energy is positive where the two attract. The activation energies are the highest saddle over the lone guest on its site, with and without the cost of making the vacancy, and hold at low temperature while few guests are paired. But where a vacancy costs less than the binding energy, most guests on these sites are paired in equilibrium, so the one with equilibrium vacancies counts from the pair, and equals the migration barrier. Clusters aren't allowed for. A guest that prefers another sort of site has to pay that difference too. A removed host atom goes to a reservoir at either of two limits. Each is where the host meets that pure element (body-centred cubic Ta; N₂ gas) or, if that comes first, where the other element's vacancies cost nothing. Each method has its own limits, which are named as in r²SCAN. These are outer bounds, which ignore antisites, the host's other compounds and any that the guest would form. A relaxation volume is by how much the defect would swell the crystal at a fixed shape (which the bulk modulus also assumes), and directions are on the conventional cell's three axes.", "known_errors": "Against measurements, the main method's activation energies with equilibrium vacancies, taken at a pure element's chemical potential or midway between the two and not at these records' narrower limits, were 51% off on average (2.25 eV, and at worst 101% too high, for Mo in MoSi₂) for 10 cases in TiC, ZrC, NbC, NiAl, MoSi₂, TiSi₂, CoSi₂ and TiN, and 9 were too high. That misses our mark for the values. The other functionals erred alike. The cell's size and the search's limits explain a part. The rest, which wasn't tested, is probably that real samples are off stoichiometry, and diffuse by clusters of defects or along boundaries. So diffusion in a real film may be many decades faster. The barrier wasn't checked apart from the other terms. In tests, a final mesh 1.6 times as dense moved 9 barriers by 0.01 eV on average (0.4% of their size, and 0.03 eV at most), and 21 vacancies' formation energies by 0.03 eV on average (1.4% of their size, and 0.13 eV at most). Cells of twice the size moved 14 barriers by 0.09 eV on average (3.0% of their size, and 0.39 eV at most), and 12 vacancies' formation energies by 0.07 eV on average (2.3% of their size, and 0.29 eV at most). VASP in our DFT code's place moved 7 barriers by 0.01 eV on average (0.3% of their size, and 0.02 eV at most), and 4 vacancies' formation energies by 0.01 eV on average (0.3% of their size, and 0.02 eV at most). The search can miss a lower path or form. Of 53 routes that a test searched again, twice as hard and with other potentials, 4 ended with a saddle or a resting form over 0.1 eV lower, and 2 with one that much higher, by up to 23% of the barrier. Binding energies are less sure in proportion. The denser mesh moved 7 of them by 0.03 eV on average (9% of their size, and 0.06 eV at most), and the larger cells moved 10 by 0.04 eV (10%, and 0.14 eV at most).", "host": {"name": "ε-TaN", "structure": "the hexagonal ε phase", "space_group": "P-62m (189)", "r²SCAN lattice constants, Å": [5.201, 5.201, 2.909], "r²SCAN bulk modulus, GPa": 324, "supercell": "270 sites, at least 14.55 Å from their images", "formation energy, eV per atom": {"r²SCAN": -1.35, "PBEsol": -1.34, "RPBE": -0.98, "optB86b-vdW": -1.34}, "r²SCAN mean Bader charges, e": {"Ta": 1.72, "N": -1.72}, "r²SCAN chemical potentials, in eV from the pure elements'": {"Ta-rich": {"Ta": 0.0, "N": -2.7}, "N-rich": {"Ta": -2.7, "N": 0.0}}}, "values": {"migration barrier, eV": {"r²SCAN": 3.86, "PBEsol": 4.22, "RPBE": 3.53, "optB86b-vdW": 3.87}, "vacancy's formation energy, eV": {"against pure Ta": {"r²SCAN": 2.78, "PBEsol": 2.95, "RPBE": 2.15, "optB86b-vdW": 2.82}, "Ta-rich": {"r²SCAN": 2.78, "PBEsol": 2.95, "RPBE": 2.15, "optB86b-vdW": 2.82}, "N-rich": {"r²SCAN": 0.08, "PBEsol": 0.26, "RPBE": 0.19, "optB86b-vdW": 0.14}}, "activation energy with equilibrium vacancies, eV": {"Ta-rich": {"r²SCAN": 6.85, "PBEsol": 7.28, "RPBE": 5.98, "optB86b-vdW": 6.92}, "N-rich": {"r²SCAN": 4.15, "PBEsol": 4.59, "RPBE": 4.02, "optB86b-vdW": 4.24}}, "binding energy of the lowest pair, eV": {"r²SCAN": -0.21, "PBEsol": -0.11, "RPBE": -0.3, "optB86b-vdW": -0.23}, "activation energy at a fixed concentration of vacancies, eV": {"r²SCAN": 4.07, "PBEsol": 4.33, "RPBE": 3.83, "optB86b-vdW": 4.11}, "the path's highest hop that moves the guest": {"in which": "an atom of Ta moves 2.86 Å and the guest moves 1.5 Å", "its top over the lowest pair, eV": {"r²SCAN": 3.86, "PBEsol": 4.22, "RPBE": 3.47, "optB86b-vdW": 3.87}}, "directions": "That barrier is for travel within the (0 0 1) plane or any equivalent. A vacancy that goes further than 6.1 Å from the guest wasn't tried, and might open more directions at that barrier.", "migration barrier in all three dimensions (an upper bound), eV": {"r²SCAN": 4.86, "PBEsol": 4.99, "RPBE": 4.55, "optB86b-vdW": 4.76}, "agreement": "r²SCAN, PBEsol, RPBE and optB86b-vdW put the migration barrier from 3.53 to 4.22 eV, a spread of 18% of r²SCAN's value."}, "rates": {"about": "Each is log₁₀ of a rate in s⁻¹, as ν exp(−E/kT) with that functional's energy. ν is 3.2 THz, the frequency in a sine-shaped well of the limiting hop's r²SCAN height, length and mass. That leaves out the entropy and the number of equivalent hops, which can add two or more decades, and an error of 0.1 eV is 0.75 decades at 400 °C.", "one pair's passages over the highest saddle": {"100 °C": {"r²SCAN": -39.7, "PBEsol": -44.5, "RPBE": -35.2, "optB86b-vdW": -39.8}, "400 °C": {"r²SCAN": -16.4, "PBEsol": -19.1, "RPBE": -13.9, "optB86b-vdW": -16.5}, "800 °C": {"r²SCAN": -5.6, "PBEsol": -7.3, "RPBE": -4.1, "optB86b-vdW": -5.7}}}, "the lowest form, in r²SCAN": {"form": "The guest is on a site of Ta, 0.21 Å from its centre. Empty site: Ta (3.1 Å from the guest).", "guest's nearest atoms' distances, Å": {"N": [2.03, 2.03, 2.03]}, "guest's Bader charge, e": 0.88, "guest's Bader volume, Å³": 11.7, "guest's moment, μB": 0.0, "relaxation volume, Å³": -4.1, "atoms around the guest (x y z from it, Å)": "N 2.01 0.00 -0.26; N -1.01 1.74 -0.26; N -1.01 -1.74 -0.26; Ta 0.00 0.00 2.77; N -3.13 0.00 -0.23; N 1.57 -2.72 -0.23; N 1.57 2.72 -0.23; Ta -2.59 -1.49 1.23; Ta -2.59 1.49 1.23; Ta 2.59 -1.49 1.23; Ta 2.59 1.49 1.23; Ta 0.00 -2.99 1.23; Ta 0.00 2.99 1.23; N 2.03 0.00 2.70; N -1.01 -1.76 2.70; N -1.01 1.76 2.70; Ta -2.59 -1.54 -1.68; Ta -2.59 1.54 -1.68; Ta -0.03 -3.01 -1.68; Ta 2.63 -1.48 -1.68; Ta -0.03 3.01 -1.68; Ta 2.63 1.48 -1.68"}, "the highest saddle, in r²SCAN": {"on a hop in which": "an atom of Ta moves 2.86 Å and the guest moves 1.5 Å", "guest's nearest atoms' distances, Å": {"N": [1.93, 1.93, 2.37, 2.37]}, "guest's Bader charge, e": 0.83, "guest's Bader volume, Å³": 10.9, "guest's moment, μB": 0.0, "relaxation volume, Å³": 2.2, "atoms around the guest (x y z from it, Å)": "N -0.91 0.50 -1.63; N -0.91 0.50 1.63; N 1.32 -1.28 -1.49; N 1.32 -1.28 1.49; Ta 2.35 0.47 -1.46; Ta 2.35 0.47 1.46; Ta 0.73 2.91 0.00; N -1.35 -2.26 -1.50; N -1.35 -2.26 1.50; Ta -0.30 -1.03 2.87; Ta -0.30 -1.03 -2.87; N 1.35 2.20 -1.68; N 1.35 2.20 1.68; Ta -2.87 0.50 -1.46; Ta -2.87 0.50 1.46; Ta 2.27 -2.46 0.00"}, "path": {"about": "Energies here are r²SCAN's with the quicker settings, over form A, which is the lowest with the final ones. These hops can be repeated without end, and each round advances the guest by 2.6 Å along [0 1 0] on average.", "forms": {"A": {"energy, eV": 0.0, "form": "The guest is on a site of Ta, 0.21 Å from its centre. Empty site: Ta (3.1 Å from the guest)."}, "B": {"energy, eV": 0.12, "form": "The guest is on a site of Ta, 0.04 Å from its centre. Empty site: Ta (6.0 Å from the guest)."}, "C": {"energy, eV": 0.21, "form": "The guest is on a site of Ta, 0.08 Å from its centre. Empty site: Ta (5.1 Å from the guest)."}, "D": {"energy, eV": 0.17, "form": "The guest lies off the sites, 1.53 Å from the nearest. Empty sites: Ta (1.5 Å from the guest), Ta (1.5 Å from the guest)."}, "E": {"energy, eV": 0.22, "form": "The guest is on a site of Ta, 0.03 Å from its centre. Empty site: Ta (5.2 Å from the guest)."}}, "hops": [{"from": "B", "to": "C", "in which": "an atom of Ta moves 2.83 Å", "top, eV": 3.6}, {"from": "C", "to": "D", "in which": "an atom of Ta moves 2.86 Å and the guest moves 1.47 Å", "top, eV": 3.57}, {"from": "D", "to": "E", "in which": "an atom of Ta moves 2.86 Å and the guest moves 1.5 Å", "top, eV": 3.65}, {"from": "E", "to": "B", "in which": "an atom of Ta moves 2.85 Å", "top, eV": 3.61}]}, "run_times": ["r²SCAN relaxation of the perfect supercell, in our DFT code (270 atoms): 568 s on 16 vCPUs (AMD EPYC).", "r²SCAN single points at the full cutoff, on the fine mesh with a search for lower electronic states, and on the coarse mesh, in our DFT code, 2 runs (269 to 270 atoms): 63 to 91 s each on one H200.", "single points in PBEsol, RPBE, optB86b-vdW, in our DFT code, 3 runs (269 to 270 atoms): 1,193 to 2,116 s each on 8 vCPUs (AMD EPYC, Intel Xeon).", "relaxations of a reference crystal or molecule in each functional, in our DFT code, 8 runs (1 to 6 atoms): 5 to 84 s each on 8 vCPUs (AMD EPYC, Intel Xeon).", "a search for forms and paths with the learned potential PET-OMat-S 1.0, which only proposes structures (269 atoms): 3,180 s on 8 vCPUs (AMD EPYC).", "a stretch of the search for the lowest path, which is many r²SCAN relaxations and elastic bands, in our DFT code, 4 runs (269 atoms): 2,871 to 11,472 s each on 16 vCPUs (AMD EPYC, Intel Xeon).", "a stretch of the search for the lowest path, which is many r²SCAN relaxations and elastic bands, in our DFT code (269 atoms): 921 s on one H100.", "r²SCAN single points at the full cutoff, on the fine mesh with a search for lower electronic states, and on the coarse mesh, in our DFT code, 7 runs (269 to 270 atoms): 79 to 96 s each on one H100.", "single points in PBEsol, RPBE, optB86b-vdW, in our DFT code (269 atoms): 104 s on one H100.", "a search for single sites' forms with the learned potential PET-OMat-S 1.0, which only proposes structures, 2 runs (269 to 270 atoms): 537 to 2,452 s each on 4 vCPUs (AMD EPYC, Intel Xeon).", "r²SCAN relaxations of one site, in our DFT code, 2 runs (269 to 270 atoms): 1,953 to 2,608 s each on 8 vCPUs (AMD EPYC, Intel Xeon)."]}